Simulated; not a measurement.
{"formula": "PbIBr", "space_group": "Pnma", "property": "point defect", "of": {"defect": "Tm on Pb's site"}, "method": {"name": "HSE06 supercell at one k-point, with the atoms held where r²SCAN+rVV10 left them after a search in PBEsol, and corrected for its size, with the 4f electrons of Tm held in the core, as many as Tm³⁺ has", "program": "VASP 6.6.1, with our DFT code for the band gap and the permittivities, and pydefect 0.10.1 for the correction", "known_error": "This sort of defect wasn't checked systematically, but donors' levels deeper than 0.1 eV were 0.3 eV from measured ones on average, and anion vacancies' 0.5 eV; any level at which the 4f shell of Tm gains or loses an electron is missing, and so is any charge that needs one."}, "notes": ["Charges from +1 to −1 were calculated, in a supercell of 48 atoms whose images lie 12.4 Å apart. There, at one mean-value k-point, away from Γ, VASP relaxed twelve defect structures with PBEsol, and then, with r²SCAN+rVV10, the best at each charge that the defect held. A relaxation stops, often at its first step in the second functional, once it is predicted to gain under 4 meV more in the first or 8 meV in the second, and that gain is counted. One that runs out of steps may have up to 50 meV left. The size correction (after Kumagai and Oba) uses a static permittivity of 22 to 60 by axis.", "The 4f electrons of Tm are held in the core, so any band edge, level or trapping that they would bring is left out.", "This Tm has its usual valence at a charge of +1, so at −1 the last electrons may be trapped on the host's atoms beside it. Only the nearest neighbours are listed, so longer bonds may be left out.", "In such a compound of Pb, HSE06's gap may be too wide as well as too narrow, and the levels' depths err with it.", "The remaining notes are on the crystal's structure and ground state.", "Without spin–orbit coupling, the gap in r²SCAN+rVV10 of a halide of Tl or Pb is typically about 10% too narrow.", "With spin–orbit coupling a gap in r²SCAN+rVV10 is usually too narrow, so it needn't be nearer the real one than the gap without."], "values": {"host_band_gap_eV": 3.26, "stable_charges": [1, -1], "transition_levels": [{"charges": "+1/-1", "above_valence_band_eV": 2.86, "below_conduction_band_eV": 0.39}]}, "structure": {"cell": {"a": 8.664, "b": 4.443, "c": 10.485}, "sites": [["Pb", "4c", 0.1639, 0.25, 0.1546], ["I", "4c", 0.0004, 0.25, 0.6708], ["Br", "4c", 0.3428, 0.25, 0.4464]], "relaxed_in": "r²SCAN+rVV10", "starting_structure": "a calculated one from the Materials Project"}, "ground_state": {"method": "r²SCAN+rVV10", "program": "our DFT code", "energy_above_hull_meV_per_atom": 0, "magnetic_order": "none"}, "notes_on_the_results": {"notes": ["VASP then ran HSE06 on four of the defect's structures and on the perfect cell, with the atoms held. Those are the states that were stable in r²SCAN or might become so, and the hybrid hasn't tested any other charge. The valence-band top is the perfect cell's highest level, moved by r²SCAN's step from its k-point to the true top, and the gap of 3.3 eV is HSE06's by our DFT code. These values leave out spin–orbit coupling, which narrows the ground state's gap by 0.75 eV.", "As the Fermi level rises through the gap, the defect's charge goes from +1 to −1. (+1/−1) lies 2.86 eV above the valence-band top and 0.39 eV below the conduction-band bottom. It takes more than one electron at once (negative U), and there the charge 0 lies 0.24 eV higher.", "Counting from the valence-band top, the study from r²SCAN+rVV10's energies, in the same gap, has (+1/−1) at 2.85 eV.", "At a charge of +1, it has 4 Br at 2.82 to 3.55 Å and 4 I at 3.06 to 3.39 Å, where Pb had 4 Br at 2.98 to 3.43 Å and 4 I at 3.21 to 3.66 Å. At a charge of −1, it has 3 Br at 2.79 to 2.83 Å and 4 I at 2.99 to 3.75 Å, where Pb had 4 Br at 2.98 to 3.43 Å and 4 I at 3.21 to 3.66 Å (of which 1 Br is now 3.93 Å away), and lies 0.3 Å off the site, and one I atom has moved 0.9 Å towards the defect's site."]}, "run_times": {"this_property": ["Our DFT code, r²SCAN single point, 2 runs (12 atoms): 7 s (45 k-points) and 16 s (108 k-points) on 4 vCPUs (AMD EPYC).", "Our DFT code, r²SCAN single point with band energies, 3 runs (12 atoms): from 15 s (45 k-points, bands at 64 k-points) to 43 s (72 k-points, bands at 4 k-points) on 4 vCPUs, summing to 81 s.", "Our DFT code, r²SCAN single point with band energies (12 atoms, 45 k-points, bands at 27 k-points): 3 s on one H100 GPU.", "Our DFT code, HSE06 single point with band energies (12 atoms, 45 k-points, bands at 7 k-points): 3.0 min on 16 vCPUs (Intel Xeon).", "Our DFT code, r²SCAN DFPT Γ-point phonons, permittivity and Born charges with their ground state (12 atoms, 45 k-points, 84-point k-mesh for the density and further k-points of its own for the field's response): 6 s on one H100 GPU.", "Our DFT code, r²SCAN DFPT Γ-point phonons with their ground state (12 atoms, 96 k-points): 46 s on 16 vCPUs (AMD EPYC).", "pydefect, finite-size charge corrections, 21 runs: 2 to 3 s each on 4 vCPUs, summing to 49 s.", "Its runs, timed or not, include those on the perfect crystal, and the semilocal search for the defect's structures."]}}